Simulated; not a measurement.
{"formula": "Rb2BiAuCl6", "space_group": "P1", "property": "Bader charges", "method": {"name": "r²SCAN+rVV10, with Bader's analysis of the density", "program": "our DFT code", "known_error": "In our tests on over 100 crystals, our DFT code's and VASP's mean charges of an element differed by 0.01 e in the median, and by about 0.3 e at most, in perchlorates, where our DFT code's match a calculation with all the electrons."}, "notes": ["Sites are numbered by element in the order of the structure's list, and are given only where an element's atoms differ by 0.05 e or more.", "A Bader charge is not an oxidation state: in a salt it's usually smaller, and in an alloy it also counts how the atoms share the space.", "Our own script averages the atoms' charges, and gives any maximum of the density on a bond between two like atoms of a non-metal or metalloid to those atoms.", "The values leave out spin–orbit coupling.", "The remaining notes are on the crystal's structure and ground state.", "Without spin–orbit coupling, the gap in r²SCAN+rVV10 of a compound of Pb, Bi or Po can be far wider than the real one, as it is in PbTe and Bi₂Te₃.", "With spin–orbit coupling a gap in r²SCAN+rVV10 is usually too narrow, so it needn't be nearer the real one than the gap without."], "caution": "The crystal's structure or ground state is in some doubt; see the notes after the results.", "values": {"mean_charges_e": {"Rb": 0.88, "Bi": 1.71, "Au": 0.33, "Cl": -0.63}, "charges_of_unlike_sites_e": {"Cl1": -0.65, "Cl2": -0.7, "Cl3": -0.71, "Cl4": -0.55, "Cl5": -0.65, "Cl6": -0.54}, "mean_basin_volumes_Å3": {"Rb": 29.4, "Bi": 20.6, "Au": 29.2, "Cl": 33.6}}, "structure": {"cell": {"a": 7.637, "b": 7.332, "c": 7.673, "alpha": 59.51, "beta": 62.54, "gamma": 90.7}, "sites": [["Rb", "1a", 0, 0, 0], ["Rb", "1a", 0.4728, 0.4467, 0.0072], ["Bi", "1a", 0.7657, 0.2302, 0.4763], ["Au", "1a", 0.2338, 0.5631, 0.4491], ["Cl", "1a", 0.0167, 0.017, 0.5555], ["Cl", "1a", 0.0485, 0.4705, -0.0011], ["Cl", "1a", 0.4563, 0.0332, 0.9417], ["Cl", "1a", 0.5689, 0.5654, 0.3269], ["Cl", "1a", 0.5684, -0.0366, 0.4549], ["Cl", "1a", 0.9053, 0.5609, 0.5358]], "relaxed_in": "r²SCAN+rVV10", "starting_structure": "a calculated one from the Alexandria database"}, "ground_state": {"method": "r²SCAN+rVV10", "program": "our DFT code", "energy_above_hull_meV_per_atom": 74, "magnetic_order": "none"}, "notes_on_the_results": {"notes": ["The remaining notes are on the crystal's structure and ground state.", "The crystal's relaxation moved far from the starting structure."]}, "run_times": {"this_property": ["Our DFT code, r²SCAN+rVV10 single point with Bader charges (10 atoms, 5×5×5 k-mesh): 20 s on 16 vCPUs (Intel Xeon)."]}}